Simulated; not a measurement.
{"material": "amorphous SiO₂/largely crystalline HfO₂ with an oxide layer of 50% Lu and 50% P", "family": "dipole layers between amorphous silica and largely crystalline hafnia", "design": {"dopant": "P", "codopant": "Lu", "share": 50}, "added_cations_1e14_per_cm2": {"Lu": 3.63, "P": 3.63}, "method": "Learned potentials made this structure. NEP89 quenched the two films, and PET-MAD relaxed them, and then, with every mass set to 25 u, melted the middle of the stack at 5000 K, held it at 3200 K for 4.5 ps, cooled it to 1400 K in 9 ps and then to 100 K, and relaxed it. r²SCAN at 500 eV (PAW, Γ point, dipole correction) then relaxed it for up to 12 steps, towards 0.12 eV/Å. Atoms tagged 0 stayed where the potentials put them, and those tagged 2 moved as one body. The undoped stacks' and crystalline oxides' values were calculated beforehand in the DFT code, with the same PAW files. A threshold shift is the vacuum step of a blank, which is the same stack with a layer of HfO₂, less this stack's. In trials with P alone, no chain of bonds joined the silica to the hafnia in 3 of 16 cells. The shift of such a cell is that of two separate faces with the oxide between them, and not of a bonded gate stack.", "check_against_measurements": "This method missed its check: for six elements, differences between mean shifts were 0.32 V off, where 0.25 was allowed and predicting no change gives 0.44. That supports a large change's direction, and not its size. The other quantities are unchecked. No measured shift was compared for Lu. No measured shift was compared for P.", "limits": "There is no silicon channel, gate metal or fixed charge, and the layer was put at the interface by hand. The potentials have no explicit long-range electrostatics. PET-MAD's energies favour large dipoles more than r²SCAN's do, so it probably exaggerates differences between layers. The slab's free faces can set its gap. The melt's height is fixed by an assumed volume for each oxide, which the added thickness mostly repeats.", "note": "This is one small glass. Its step scatters from glass to glass by 0.6 to 1.2 V, depending on the layer, so only the mean of many is a prediction. A state's shares are as the DFT code divides it among the atoms, and another division would give other shares.", "zero_of_the_shifts": "The blank only adds HfO₂ to HfO₂, which should shift nothing, yet its vacuum step lies 0.26 ± 0.05 V from that of the stack with no layer, for an unknown cause. So the zero of these shifts is unsure by about that much, and those from the blank were mostly more negative than the measured ones.", "threshold_shift_of_all_cells_V": {"mean": -0.295, "standard_error": 0.094, "cells": 126, "mean_from_the_stack_with_no_layer": -0.034}, "r2SCAN": {"vacuum_step_hafnia_less_silica_eV": -1.272, "slab_gap_eV": 4.293, "highest_filled_state_shares": {"Si": 0.0, "O": 0.94, "Hf": 0.01, "P": 0.01, "Lu": 0.03}, "lowest_empty_state_shares": {"Si": 0.0, "O": 0.38, "Hf": 0.62, "P": 0.0, "Lu": 0.0}, "threshold_shift_V": -0.645, "largest_force_left_eV_per_angstrom": 0.192, "dopants": {"Lu": {"effective_coordination_number": 4.89, "oxygen_bond_angstrom": 2.17, "share_of_its_oxygens_on_Si": 0.42, "share_of_its_oxygens_on_Hf": 0.21}, "P": {"effective_coordination_number": 3.94, "oxygen_bond_angstrom": 1.54, "share_of_its_oxygens_on_Si": 0.0, "share_of_its_oxygens_on_Hf": 0.5}}, "Si_O_Si_bridges": 44, "oxygens_on_one_Si": 8, "O_O_bonds": 0}, "structure_from_the_learned_potentials": {"cell_angstrom": [10.5, 10.5, 30.0], "elements": "Si Si O O Si O Si O O O O O Si O O O Si O O O O Si O O Si O O O O O Si O O O O O O Si O O Si O O O Si O O O O O O Si O Si O O O Si O Si Si O Si Si Si Si Si O Si O Si O O O O Hf O Hf O O Hf O O Hf Hf Hf O Hf Hf O Hf O O O O O O O O Hf Hf O O O Hf Hf O Hf O O O O O Hf O O Hf Hf O O O Hf O O O O O Hf O O O Hf Hf O O O O Hf Hf Hf O O O O O P O O O O Lu Lu O O P P O O O P O O Lu O O O Lu O", "tags": "111011001010100101001111001110011000111011100111001000000111101000000110222122221111121121111222212122212212221121122211112111211122212211212121111111111111111111111111", "positions_angstrom": [[0.344, 7.348, 11.162], [10.068, 4.566, 11.437], [9.631, 7.64, 10.134], [8.092, 8.083, 7.915], [0.213, 2.865, 9.217], [2.706, 7.25, 12.817], [3.524, 4.917, 7.94], [3.116, 3.634, 6.996], [1.754, 9.922, 10.7], [4.098, 6.416, 5.448], [4.18, 3.28, 11.555], [0.769, 2.7, 6.019], [1.264, 9.929, 12.273], [2.774, 8.664, 6.418], [2.64, 6.227, 7.581], [7.614, 1.329, 9.888], [5.498, 5.743, 6.081], [0.36, 4.27, 10.03], [1.29, 6.825, 5.492], [4.812, 10.078, 6.012], [3.933, 8.513, 10.61], [4.507, 4.592, 10.644], [10.488, 6.002, 12.004], [3.833, 0.619, 10.991], [6.309, 0.128, 6.206], [5.06, 5.32, 7.587], [2.167, 9.848, 13.608], [4.25, 6.024, 11.279], [3.422, 4.478, 9.455], [6.863, 2.955, 7.65], [2.055, 2.389, 6.975], [5.208, 2.053, 9.455], [1.774, 7.105, 10.438], [10.346, 6.828, 7.834], [1.585, 2.335, 8.534], [8.13, 5.674, 8.928], [0.402, 0.743, 12.603], [7.4, 0.797, 11.41], [6.045, 1.514, 11.992], [6.619, 6.899, 6.024], [10.043, 1.892, 11.94], [10.211, 1.804, 10.334], [7.101, 6.69, 11.222], [3.594, 10.123, 8.447], [2.75, 7.057, 6.187], [8.479, 4.429, 11.183], [6.06, 4.498, 10.196], [7.425, 9.773, 11.786], [6.418, 1.572, 5.447], [9.166, 7.465, 5.593], [8.493, 1.592, 12.41], [3.431, 10.082, 6.841], [10.021, 4.987, 6.082], [7.791, 7.989, 6.307], [2.642, 0.963, 6.477], [6.151, 4.342, 5.473], [6.517, 0.387, 7.792], [3.176, 7.224, 11.314], [0.349, 8.539, 12.307], [3.283, 9.905, 10.07], [4.794, 1.887, 11.021], [9.66, 3.036, 8.002], [7.403, 5.381, 10.391], [9.029, 7.041, 8.754], [10.364, 6.546, 6.223], [6.956, 3.012, 6.016], [6.589, 1.735, 8.677], [8.534, 3.008, 5.62], [9.867, 3.431, 6.428], [10.44, 3.364, 12.47], [1.997, 0.164, 18.178], [7.341, 9.453, 5.754], [5.98, 7.431, 24.547], [8.372, 9.18, 22.539], [3.172, 0.43, 24.494], [5.631, 4.158, 19.028], [5.651, 2.18, 22.736], [9.789, 0.427, 23.025], [5.98, 0.431, 24.547], [3.123, 9.181, 22.537], [3.056, 5.733, 20.377], [1.614, 5.87, 18.825], [7.0, 5.635, 18.634], [3.243, 2.236, 20.401], [0.377, 4.245, 19.182], [7.124, 9.18, 24.124], [1.852, 7.436, 20.795], [8.135, 2.16, 20.475], [4.538, 7.43, 23.02], [0.097, 6.312, 15.198], [5.95, 7.408, 18.453], [9.622, 3.797, 20.744], [10.295, 3.105, 17.652], [5.651, 5.68, 22.735], [3.122, 2.181, 22.538], [0.73, 0.427, 24.55], [3.122, 5.684, 22.538], [7.108, 9.34, 18.144], [8.42, 3.931, 24.499], [0.424, 7.524, 19.4], [1.876, 5.677, 24.125], [5.98, 3.931, 24.548], [0.401, 9.179, 22.737], [9.602, 8.946, 18.771], [7.125, 5.68, 24.125], [1.875, 2.178, 24.125], [8.59, 7.37, 16.569], [7.125, 2.179, 24.125], [0.73, 3.928, 24.553], [3.171, 3.93, 24.493], [9.579, 7.518, 20.931], [4.341, 7.322, 20.988], [8.372, 2.181, 22.54], [8.771, 9.499, 16.818], [6.929, 0.543, 20.083], [3.172, 7.431, 24.496], [9.788, 7.428, 23.025], [4.539, 3.931, 23.021], [7.13, 7.596, 20.218], [1.83, 1.417, 19.214], [4.361, 4.051, 20.819], [8.127, 5.78, 20.36], [0.4, 5.678, 22.738], [9.655, 5.849, 19.056], [7.034, 3.945, 20.577], [1.933, 3.877, 20.381], [0.4, 2.178, 22.74], [5.499, 0.311, 18.496], [4.87, 2.192, 19.18], [4.007, 0.365, 20.876], [0.732, 7.428, 24.55], [1.877, 9.177, 24.124], [9.788, 3.928, 23.026], [8.518, 7.189, 14.047], [8.421, 7.43, 24.499], [8.421, 0.429, 24.497], [4.972, 9.885, 15.268], [8.26, 9.349, 20.222], [4.54, 0.432, 23.022], [3.288, 8.96, 20.482], [5.65, 9.181, 22.734], [9.382, 0.521, 20.881], [8.372, 5.682, 22.54], [3.664, 2.193, 15.808], [3.281, 8.174, 15.569], [4.817, 8.361, 15.312], [1.794, 9.256, 19.059], [5.356, 7.752, 14.025], [7.825, 10.196, 15.292], [3.578, 0.185, 17.72], [7.429, 1.527, 14.527], [1.582, 7.783, 14.397], [9.175, 0.861, 17.605], [5.524, 7.7, 16.517], [5.104, 2.599, 16.107], [9.421, 7.277, 15.272], [5.209, 3.806, 17.045], [5.823, 2.832, 14.781], [10.157, 8.697, 15.326], [8.979, 2.351, 17.344], [5.909, 1.409, 16.794], [8.552, 2.633, 15.921], [2.981, 0.214, 15.489], [4.772, 8.939, 19.096], [1.255, 0.084, 16.769], [7.966, 2.805, 18.445], [7.054, 7.972, 12.789], [4.485, 5.865, 18.893]]}, "structure_after_r2SCAN": {"cell_angstrom": [10.5, 10.5, 30.0], "elements": "Si Si O O Si O Si O O O O O Si O O O Si O O O O Si O O Si O O O O O Si O O O O O O Si O O Si O O O Si O O O O O O Si O Si O O O Si O Si Si O Si Si Si Si Si O Si O Si O O O O Hf O Hf O O Hf O O Hf Hf Hf O Hf Hf O Hf O O O O O O O O Hf Hf O O O Hf Hf O Hf O O O O O Hf O O Hf Hf O O O Hf O O O O O Hf O O O Hf Hf O O O O Hf Hf Hf O O O O O P O O O O Lu Lu O O P P O O O P O O Lu O O O Lu O", "tags": "111011001010100101001111001110011000111011100111001000000111101000000110222122221111121121111222212122212212221121122211112111211122212211212121111111111111111111111111", "positions_angstrom": [[0.374, 7.33, 11.169], [10.1, 4.575, 11.433], [9.659, 7.623, 10.135], [8.092, 8.083, 7.915], [0.223, 2.885, 9.207], [2.768, 7.25, 12.864], [3.524, 4.917, 7.94], [3.116, 3.634, 6.996], [1.73, 9.966, 10.577], [4.098, 6.416, 5.448], [4.198, 3.23, 11.55], [0.769, 2.7, 6.019], [1.267, 9.969, 12.153], [2.774, 8.664, 6.418], [2.64, 6.227, 7.581], [7.681, 1.458, 9.827], [5.498, 5.743, 6.081], [0.371, 4.296, 10.011], [1.29, 6.825, 5.492], [4.812, 10.078, 6.012], [3.914, 8.491, 10.599], [4.525, 4.561, 10.654], [10.487, 6.007, 12.025], [3.86, 0.57, 11.006], [6.309, 0.128, 6.206], [5.06, 5.32, 7.587], [2.313, 9.982, 13.372], [4.261, 5.984, 11.304], [3.448, 4.462, 9.455], [6.863, 2.955, 7.65], [2.055, 2.389, 6.975], [5.202, 2.008, 9.446], [1.808, 7.057, 10.479], [10.346, 6.828, 7.834], [1.585, 2.335, 8.534], [8.13, 5.674, 8.928], [0.356, 0.721, 12.574], [7.5, 0.858, 11.311], [6.1, 1.46, 11.945], [6.619, 6.899, 6.024], [10.077, 1.923, 11.922], [10.256, 1.814, 10.323], [7.135, 6.678, 11.189], [3.594, 10.123, 8.447], [2.75, 7.057, 6.187], [8.51, 4.418, 11.191], [6.081, 4.463, 10.218], [7.658, 9.819, 11.521], [6.418, 1.572, 5.447], [9.166, 7.465, 5.593], [8.508, 1.705, 12.32], [3.431, 10.082, 6.841], [10.021, 4.987, 6.082], [7.791, 7.989, 6.307], [2.642, 0.963, 6.477], [6.151, 4.342, 5.473], [6.517, 0.387, 7.792], [3.211, 7.202, 11.347], [0.411, 8.561, 12.261], [3.288, 9.887, 10.051], [4.81, 1.841, 11.008], [9.66, 3.036, 8.002], [7.426, 5.35, 10.389], [9.029, 7.041, 8.754], [10.364, 6.546, 6.223], [6.956, 3.012, 6.016], [6.589, 1.735, 8.677], [8.534, 3.008, 5.62], [9.867, 3.431, 6.428], [10.528, 3.375, 12.45], [2.215, 0.822, 17.719], [7.341, 9.453, 5.754], [6.289, 8.101, 24.003], [8.681, 9.85, 21.996], [3.481, 1.1, 23.95], [5.962, 4.803, 18.492], [5.96, 2.851, 22.192], [10.098, 1.097, 22.481], [6.288, 1.101, 24.003], [3.431, 9.851, 21.993], [3.4, 6.399, 19.795], [1.949, 6.559, 18.24], [7.349, 6.256, 18.116], [3.518, 2.923, 19.862], [0.692, 4.918, 18.552], [7.432, 9.85, 23.58], [2.191, 8.07, 20.269], [8.456, 2.83, 19.926], [4.847, 8.1, 22.476], [0.24, 6.724, 15.38], [6.421, 8.088, 17.906], [9.946, 4.452, 20.138], [10.345, 3.87, 17.059], [5.96, 6.35, 22.191], [3.431, 2.852, 21.994], [1.039, 1.097, 24.006], [3.431, 6.354, 21.994], [7.46, 10.074, 17.746], [8.729, 4.601, 23.955], [0.745, 8.181, 18.919], [2.184, 6.348, 23.581], [6.288, 4.602, 24.005], [0.709, 9.849, 22.193], [9.962, 9.66, 18.355], [7.434, 6.35, 23.581], [2.184, 2.848, 23.581], [8.734, 8.055, 16.478], [7.433, 2.849, 23.581], [1.039, 4.598, 24.009], [3.479, 4.6, 23.949], [9.897, 8.156, 20.421], [4.668, 7.987, 20.457], [8.68, 2.851, 21.997], [9.206, 10.212, 16.442], [7.204, 1.248, 19.626], [3.48, 8.101, 23.952], [10.096, 8.098, 22.481], [4.848, 4.601, 22.477], [7.475, 8.236, 19.704], [2.059, 2.126, 18.683], [4.663, 4.713, 20.279], [8.459, 6.408, 19.838], [0.708, 6.348, 22.194], [9.996, 6.514, 18.55], [7.338, 4.593, 20.092], [2.241, 4.568, 19.778], [0.708, 2.849, 22.196], [5.752, 0.968, 18.063], [5.125, 2.858, 18.652], [4.324, 1.024, 20.279], [1.04, 8.098, 24.006], [2.185, 9.847, 23.58], [10.096, 4.598, 22.482], [8.692, 7.423, 14.041], [8.73, 8.101, 23.956], [8.73, 1.099, 23.954], [5.192, 10.553, 14.625], [8.553, 10.039, 19.736], [4.848, 1.102, 22.478], [3.627, 9.605, 19.938], [5.959, 9.851, 22.19], [9.69, 1.197, 20.362], [8.68, 6.352, 21.996], [3.721, 2.811, 15.358], [3.598, 8.852, 15.368], [5.071, 9.027, 14.866], [2.072, 9.938, 18.62], [5.412, 8.28, 13.587], [8.096, 10.652, 14.968], [3.784, 0.816, 17.221], [7.188, 1.834, 14.252], [1.843, 8.05, 14.448], [9.36, 1.602, 17.271], [5.958, 8.486, 15.988], [5.151, 3.279, 15.613], [9.58, 7.701, 15.238], [5.268, 4.47, 16.558], [5.847, 3.518, 14.287], [10.389, 9.081, 15.07], [9.062, 3.038, 16.809], [6.006, 2.057, 16.255], [8.586, 3.102, 15.383], [3.138, 0.762, 15.043], [5.106, 9.565, 18.539], [1.39, 0.653, 16.344], [8.015, 3.509, 17.883], [7.284, 8.094, 12.624], [4.87, 6.553, 18.368]]}, "run_times": ["melt and quench of 2 cells with the learned potential PET-MAD, 64 runs (168 atoms): 2,691 to 5,800 s each on 4 vCPUs (AMD EPYC, Intel Xeon).", "r²SCAN relaxation, 128 runs (168 atoms): 142 to 1,393 s each on 16 vCPUs (AMD EPYC, Intel Xeon).", "HSE06 single point, 4 runs (168 atoms): 432 to 876 s each on 16 vCPUs (AMD EPYC, Intel Xeon)."]}